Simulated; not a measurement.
{"formula": "Al2Cr4Se9", "space_group": "P-3c1", "property": "magnetic ground state among collinear orders", "method": {"name": "r²SCAN", "program": "dft", "known_error": "On insulators without a U in our tests, it told rightly whether a magnet has a net moment or is an antiferromagnet in 124 of 135, missed measured ordered moments by 0.4 μB on average, and gave an order to 9 of 22 that really have none. Its competing phases and elements may have used any of our builds. Put on one zero, their energies agreed within 0.13 meV per atom in nine of ten, but about one magnetic run in fifty ended in another state."}, "notes": ["The moments are spins alone, and a site's is that within a sphere whose radius is about 0.4 of its atom's shortest bond.", "A label such as Cr1 counts that element's sites, in the structure's order."], "caution": "Some of these results are doubtful; see the notes after them.", "structure": {"cell": {"a": 6.386, "c": 17.167}, "sites": [["Al", "4c", 0, 0, 0.1531], ["Cr", "4d", "1/3", "2/3", 0.012], ["Cr", "4d", "1/3", "2/3", 0.321], ["Se", "6f", 0.3083, 0, 0.25], ["Se", "12g", 0.0257, 0.3593, 0.9168]], "relaxed_in": "r²SCAN", "starting_structure": "a calculated one from the Alexandria database"}, "values": {"magnetic_order": "ferromagnetic", "kind_of_order_is_decided_in_this_method": true, "net_moment_μB_per_formula_unit": 12.0, "magnetisation_T": 0.46, "site_moments_μB": {"Al": 0.04, "Cr1": 2.93, "Cr2": 2.93, "Se1": -0.09, "Se2": -0.1}, "list_of_orders": [{"order": "parallel spins", "energy_meV_per_magnetic_atom": 0}, {"order": "spins opposed in none of the Cr1–Cr2 pairs at 3.28 Å, none of the Cr1–Cr1 pairs at 3.71 Å, all of the Cr2–Cr2 pairs at 4.42 Å, none of the Cr1–Cr2 pairs at 4.67 Å and none of the Cr1–Cr1 pairs at 7.39 Å", "energy_meV_per_magnetic_atom": 15.5}, {"order": "spins opposed in none of the Cr1–Cr2 pairs at 3.28 Å, 1/3 of the Cr1–Cr1 pairs at 3.71 Å, 1/3 of the Cr2–Cr2 pairs at 4.42 Å, 1/3 of the Cr1–Cr2 pairs at 4.67 Å and all of the Cr1–Cr1 pairs at 7.39 Å", "energy_meV_per_magnetic_atom": 17.7}, {"order": "spins opposed in all of the Cr1–Cr2 pairs at 3.28 Å, 2/3 of the Cr1–Cr1 pairs at 3.71 Å, 1/3 of the Cr2–Cr2 pairs at 4.42 Å, 1/3 of the Cr1–Cr2 pairs at 4.67 Å and none of the Cr1–Cr1 pairs at 7.39 Å", "energy_meV_per_magnetic_atom": 38}]}, "ground_state": {"method": "r²SCAN", "program": "dft", "energy_above_hull_meV_per_atom": 66}, "notes_on_the_results": {"notes": ["By their coarse meshes of k-points, the list's energies can be several meV off.", "This is the lowest state found from 20 collinear starts. The list's distances and energies, per Cr, are from rougher runs with fewer k-points, on the structure relaxed from parallel spins. With the two compared states relaxed and with the full k-points, the best other state lies 15.2 meV per Cr higher. The gap depends on the magnetic order: on the k-points of the final runs in r²SCAN, an order with opposed spins at +15.2 meV per Cr has a gap about 0.5 eV wider than the given order's. The list leaves out further states, from +18.9 up.", "Without a U, the gap in r²SCAN of a compound with moments on an open d shell can be several times too narrow."]}}